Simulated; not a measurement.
{"formula": "Sr2MoO4", "space_group": "Pbca", "property": "pair of antisites", "of": {"defect": "Mo and Sr on each other's sites", "charge": 0}, "method": {"name": "r²SCAN+U (U = 2.7 eV on Mo) supercell, relaxed in a fixed cell", "program": "dft", "known_error": "It wasn't checked against measurement; in our tests larger cells changed it by up to 0.52 eV, and may change it by more where the two atoms aren't neighbours or leave their sites."}, "notes": ["Only the neutral defect was calculated, though in a crystal with a gap a charged one may cost less.", "The remaining notes are on the crystal's structure and ground state.", "The crystal's structure is within 0.1 Å of space group Cmce.", "The gap in r²SCAN+U may be too narrow, but a U on Mo or W can also open a gap in a crystal that is really a metal.", "r²SCAN+U can choose the wrong magnetic order, or give one to a crystal that really has none."], "caution": "The crystal's structure or ground state is in some doubt; see the notes after the results.", "values": {"energy_to_exchange_two_nearby_atoms_eV": null}, "structure": {"cell": {"a": 5.646, "b": 12.471, "c": 5.756}, "sites": [["Sr", "8c", -0.0004, 0.1442, 0.4887], ["Mo", "4a", 0, 0, 0], ["O", "8c", -0.0011, 0.6621, 0.4638], ["O", "8c", 0.2452, 0.5112, 0.7448]], "relaxed_in": "r²SCAN+U (U = 2.7 eV on Mo)", "starting_structure": "a calculated one from the Alexandria database"}, "ground_state": {"method": "r²SCAN+U", "program": "dft", "energy_above_hull_meV_per_atom": 0, "magnetic_order": "antiferromagnetic"}, "notes_on_the_results": {"notes": ["Its energy isn't settled. It changes how the orbitals are filled over 5.0 Å away, so the supercell has left the crystal's state. In a supercell of 112 atoms that repeats every 11.5 Å, the calculation gave 4.40 eV for the exchange of Mo–Sr (3.45 Å). The cell's net moment changed by 2.00 μB. A lone swap's energy in this crystal may be very different, so nothing here counts as a value. A learned potential (PET-OMat) gave DFT its first guess.", "The remaining notes are on the crystal's structure and ground state.", "Against the structure on which the magnetic orders were first compared, the lowest one's relaxation strains the crystal by up to 1.9% and shifts atoms by up to 0.06 Å."]}, "run_times": {"this_property": ["The learned potential PET-OMat, relaxations of a supercell with an antisite pair (112 atoms, 3 defect positions): 4.2 min on 16 vCPUs (AMD EPYC).", "r²SCAN+U relaxation in a fixed cell, 8 runs (112 atoms, 6 k-points, spin-polarised): from 4.4 min (7 steps) to 15 min (13 steps) on 16 vCPUs, summing to 68 min.", "r²SCAN+U single point, 11 runs (spin-polarised): from 14 s (28 atoms, 24 k-points) to 7.5 min (112 atoms, 3×3×3 k-mesh) on 16 vCPUs (AMD EPYC), summing to 49 min.", "Together these used 32 vCPU-hours.", "Its runs, timed or not, include those on the perfect crystal."]}}